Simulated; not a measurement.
{"molecule": "MgI(NH2)", "what": "The cross section and rate for the ionisation of amidoiodomagnesium by electrons, with its polarisability, in the gas", "formula": "H2IMgN", "ligands": {"NH2": "amido"}, "about": "Each species is calculated as one molecule in vacuum, in its lowest form found. Molecules are chosen to fill series, and some have never been made.", "series": ["The ions of Mg(NH2)X, in the gas", "The ions of MgIX, in the gas", "The ions of MgI₂₋ₙ(NH2)ₙ, in the gas"], "method": {"structure": "The lowest form found of the neutral, a singlet, from starts that the learned potential OrbMol-v2 proposed. It was relaxed in ωB97X-D3(BJ), in PySCF.", "cross_section": "The binary-encounter-Bethe (BEB) model of Kim and Rudd (Phys. Rev. A 50, 3954), a formula with no fitted constant, on the binding and kinetic energies of Hartree–Fock orbitals from PySCF 2.15.1. Those are in def2-TZVP. The level with the largest share (72%) of the orbital that ωB97X-D3(BJ)'s ion lacks is moved to ωB97M-V's vertical ionisation energy, as is any that lies above that, and the others keep Hartree–Fock's energies, which are often too deep. The rates depend strongly on those levels, so they're rougher than the peak. It's the total over all the ions that a collision gives, but leaves out excitation followed by autoionisation. Orbitals of like energies are listed together. Atoms beyond Ne have that basis uncontracted, and SBKJC core potentials, after Huo and Kim (Chem. Phys. Lett. 319, 576). Ionisation from those cores is left out.", "on_G₀W₀'s_levels": "The same sum, on ωB97X-D3(BJ)'s orbitals in that basis, with their binding energies from PySCF's G₀W₀ (density-fitted, by analytic continuation), and with no level moved. Each estimates a band of the photoelectron spectrum, without spin–orbit coupling, though beyond about 20 eV a real band often breaks up into satellites. Levels that DFT puts deeper than 40 eV only keep DFT's energies, and are marked so. A level's make-up is Löwdin's, in the free atoms' orbitals.", "dipole_and_polarisability": "ωB97M-V without its VV10 term, in PySCF, with all electrons in x2c-TZVPPall and diffuse functions. The polarisability is the electronic part alone, from the dipole in small static fields."}, "checks_against_measurements": ["On 13 measured peak cross sections of main-group molecules (etchants, CO2 and halides of Si, Ga, Ge and Sn), BEB on Hartree–Fock's levels is off by a mean of 1.54 Å² (20.6%), and it misses the limits that were set beforehand (20% in values, 50% in their differences, and 85% of those with the right sign). Its mean signed error is -9.8%, and its largest is 3.71 Å². Its differences between related molecules are 38% off, and 10 of the 11 that are clearly not zero have the right sign. On those 13, BEB on G₀W₀'s levels is off by 22.7%, and misses the limits too. On 7 more (alcohols, oxides of nitrogen and C2H2), which are too few to judge, the two are off by 12.5% and 20.6%, or 16.1% and 19.5% with a rough value for SiMe4.", "The rates, and the cross sections away from the peak, aren't checked.", "On 240 measured photoelectron bands up to 20 eV, of 50 small closed-shell molecules with no metal (matched in order), G₀W₀ is off by a mean of 0.24 eV (1.6%) and at most 1.0 eV, which passes the limit of 3% that was set beforehand. On 58 measured first bands of closed shells, many with heavy atoms, G₀W₀ is off by a mean of 0.15 eV (1.3%) and at most 0.5 eV, which passes the limit of 3% that was set beforehand. Radicals' aren't checked.", "On 16 measured polarisabilities (of hydrides, halides, three metallocenes and OsO4), ωB97M-V is off by a mean of 0.31 Å³ (3.6%), which passes the limit of 6% that was set beforehand, as do its trends. It had no case like this one, so this counts as unchecked."], "vertical_ionisation_energy_eV": {"ωB97M-V": 9.07, "PBE0-D3(BJ)": 8.74, "r²SCAN-D4": 8.54, "B2GP-PLYP-D3(BJ)": 8.98, "CCSD(T)": 9.05}, "Hartree–Fock_orbitals_[binding_eV,kinetic_eV,electrons]": [[9.9, 27.7, 2, "moved to the ionisation energy"], [10.0, 12.2, 2], [10.1, 21.2, 2], [11.2, 13.4, 2], [13.8, 35.1, 2], [16.4, 34.3, 2], [23.6, 9.9, 2], [29.1, 48.7, 2], [421.7, 601.9, 2]], "BEB_cross_section_Å²": {"10 eV": 0.171, "12 eV": 1.41, "15 eV": 3.42, "20 eV": 6.12, "30 eV": 9.09, "50 eV": 10.8, "70 eV": 10.7, "100 eV": 9.89, "200 eV": 7.29, "500 eV": 4.05, "1000 eV": 2.4}, "its_peak": {"eV": 57, "Å²": 10.9}, "BEB_rate_coefficient_for_Maxwellian_electrons_m³_per_s": {"kT = 2 eV": {"value": 6.3e-16, "with_the_methods'_highest_and_lowest_ionisation_energies": [6.3e-16, 7.3e-16]}, "kT = 3 eV": {"value": 4.4e-15, "with_the_methods'_highest_and_lowest_ionisation_energies": [4.4e-15, 4.8e-15]}, "kT = 5 eV": {"value": 2.3e-14, "with_the_methods'_highest_and_lowest_ionisation_energies": [2.3e-14, 2.5e-14]}, "kT = 10 eV": {"value": 9.8e-14, "with_the_methods'_highest_and_lowest_ionisation_energies": [9.8e-14, 1e-13]}}, "on_G₀W₀'s_levels": {"G₀W₀_levels_[binding_eV,kinetic_eV,electrons,make-up]": [[9.2, 37.1, 2, "96% N 2p"], [9.8, 12.5, 4, "98% I 5p"], [10.9, 15.2, 2, "83% I 5p"], [12.9, 34.0, 2, "72% N 2p"], [15.6, 35.1, 2, "65% N 2p, 33% H 1s"], [20.5, 10.2, 2, "95% I 5s"], [25.4, 49.6, 2, "64% N 2s, 32% H 1s"], [390.6, 601.5, 2, "100% N 1s", "DFT's"]], "BEB_cross_section_Å²": {"10 eV": 0.188, "12 eV": 1.54, "15 eV": 3.69, "20 eV": 6.51, "30 eV": 9.7, "50 eV": 11.4, "70 eV": 11.3, "100 eV": 10.4, "200 eV": 7.63, "500 eV": 4.23, "1000 eV": 2.5}, "its_peak": {"eV": 56, "Å²": 11.5}, "BEB_rate_coefficient_for_Maxwellian_electrons_m³_per_s": {"kT = 2 eV": 6.8e-16, "kT = 3 eV": 4.7e-15, "kT = 5 eV": 2.5e-14, "kT = 10 eV": 1e-13}, "agreement": "Its first level, at 9.22 eV, is 1% above ωB97M-V's vertical ionisation energy without its spin–orbit shift. Its peak is 6% above that on Hartree–Fock's levels, and its rate at kT = 3 eV is 7% above theirs."}, "in_ωB97M-V": {"dipole_moment_D": 1.87, "mean_polarisability_Å³": 10.3}, "atoms_in_ωB97X-D3(BJ)_Å": "Mg 0.000 0.000 0.000; I -0.792 0.560 -2.322; N 0.593 -0.415 1.734; H 0.227 -1.141 2.332; H 1.335 0.046 2.239", "run_times": ["ωB97X-D3(BJ) relaxations of a neutral species, with its vibrations, and its single points in four functionals and with spin–orbit coupling, and its ions at that structure, its Hartree–Fock orbitals and its dipole in small fields, in PySCF (5 atoms): 250 s on 4 vCPUs (AMD EPYC).", "ωB97X-D3(BJ) single points of a neutral and its cation, with the neutral's Hartree–Fock orbitals and G0W0 levels, in PySCF (5 atoms): 23 s on 4 vCPUs (Intel Xeon)."]}